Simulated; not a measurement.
{"formula": "Li", "space_group": "Im-3m", "property": "relaxed structure and ground state", "method": {"name": "r²SCAN", "program": "VASP 6.6.1", "in_general": "The crystal is relaxed with density functional theory in VASP, a plane-wave PAW code, using r²SCAN, a meta-GGA functional, with spin. DFT starts from a learned potential's guess (PET-MAD or PET-OMat) where that lies near the starting structure, and from the starting structure too where the guess goes far. A few collinear magnetic orders are tried wherever a moment survives, and the relaxation keeps the starting symmetry unless such an order lowers it. All this is at 0 K, for perfectly ordered crystals, without zero-point energy, spin–orbit coupling, a Hubbard U or long-range dispersion forces. VASP gives the energies, forces and stresses, and our own optimiser moves the atoms and the cell, with the stress corrected for the finite cutoff."}, "values": {"volume_Å3_per_atom": 21.05, "density_g_per_cm3": 0.55, "formation_energy_eV_per_atom": -0.001, "cohesive_energy_eV_per_atom": 1.58, "band_gap_eV": 0.0, "magnetic_order": "none"}, "structure": {"cell": {"a": 3.479}, "sites": [["Li", "2a", 0, 0, 0]], "relaxed_in": "r²SCAN", "starting_structure": "a measured one from the Crystallography Open Database", "before_relaxation": {"space_group": "Im-3m", "cell": {"a": 3.509}, "sites": [["Li", "2a", 0, 0, 0]]}}, "measured": ["Measured at 293 K: a = 3.509 Å (Covington and Montgomery, The Journal of Chemical Physics, 1957; COD 9012448). The relaxed volume is 2.5% smaller."], "notes_on_the_results": {"notes": ["Relaxed Li: space group Im-3m, 1 atom in the primitive cell, 21.05 Å³ per atom, 0.55 g/cm³", "Neighbours: Li has 8 Li at 3.01 Å [cube].", "Formation energy: −0.001 eV per atom, from bcc Li (space group Im-3m).", "Magnetism: no moments survive from a start with parallel spins. The first, coarse run had moments, which died in the relaxation.", "Band gap (r²SCAN): none, so it is a metal. The density of states at the Fermi level, averaged over about 0.1 eV, is 0.43 per eV per atom."]}, "run_times": {"this_calculation": ["VASP, r²SCAN single point (1 atom, 6×6×6 k-mesh, spin-polarised, light settings): 14 s on 4 vCPUs (AMD EPYC).", "The learned potential PET-OMat, finite-difference Hessian to precondition DFT's relaxation, 3 runs (1 atom): 7 to 9 s each on 4 vCPUs (AMD EPYC), summing to 23 s.", "VASP, r²SCAN relaxation, 3 runs (1 atom, 3 steps): from 72 s (18×18×18 k-mesh) to 1.8 min (13×13×13 k-mesh, spin-polarised) on 4 vCPUs (AMD EPYC), summing to 4.2 min.", "VASP, r²SCAN single point with band energies (1 atom, 13×13×13 k-mesh, bands at 177 k-points): 28 s on 4 vCPUs (AMD EPYC).", "Together these used 21 vCPU-minutes."]}}